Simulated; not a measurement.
{"title": "A matched pair for the selective deposition of TaN: Ta(NtBu)(NMe₂)₃, with no inhibitor, on Cu(111) and on SiOCH", "precursor": "Ta(NtBu)(NMe₂)₃ [(tert-butylimido)tris(dimethylamido)tantalum]", "series": ["Selective deposition: each precursor, with no inhibitor, on two surfaces. The first is bare Cu(111), and the second is methylated amorphous SiO₂ (a model of SiOCH), with 2.8 Si–CH₃ and 1.4 OH per nm²"], "method": "Plane-wave PAW DFT, on periodic slabs. Learned potentials quenched any glass and proposed the poses and paths, and r²SCAN+rVV10 refined the lowest, so it gives the structures, bond lengths and charges. The other functionals' energies are single points on those structures, with hybrids only where the slab has a gap. A lower pose or path may exist, and only a few sorts of first reaction were searched.", "known_errors": "Such calculations failed our test of whether they predict a measured selectivity. A kinetic rule, which we fixed beforehand, turned their energies into a call of growth on one surface, on the other, or with no selectivity. It was right for 22 of 50 published cases (44%), where always saying “no selectivity” is right for 25. Of the 25 selective cases it got 6 and had 3 backwards, and it called 9 of the other 25 selective. Where all the functionals agreed it was right for 19 of 38. On 24 further cases it got 11, as does that same guess. This tests the slabs, the energies and that rule together, and says nothing of any one energy's accuracy. The simpler comparisons of rates that are given here weren't tested themselves, and neither they nor the methods' agreement should be read as a forecast of whether or where a film grows. Each surface is one small, ideal patch, which is taken to stay as it is. A rate is that of the most reactive site that was found, however scarce, so a face with few such sites can seem as reactive as one with many. Steps, grain boundaries, dirt, later reactions, the precursor's decomposition in the gas and the growth of nuclei are left out, so a ratio of first steps' rates isn't a film's selectivity. This method's transition states missed our check against measurements: r²SCAN+rVV10 put 18 of 19, mostly of small molecules on silicon and metals, lower against the gas than experiments do, and was off by 0.38 eV on average (76% of their mean size, or 3.7 decades in a rate at 250 °C), and rev-vdW-DF2 by 0.30 eV (59%). A second check judged r²SCAN+rVV10's mean errors by pass marks that we fixed beforehand. Its measurements are mostly of small molecules, and its desorptions mostly of weakly bound ones, near 200 K. The 55 free-energy barriers to desorption from metals were 22% off, mostly too high, which passes, but is no better than guessing one value for all (rev-vdW-DF2 was 30% off, mostly too low, and misses). Without Au and Ag r²SCAN+rVV10's error is 32%, which would miss. The 31 on bare oxides and graphite were 18% off, which passes (rev-vdW-DF2 was 29% off, and misses). The 20 prefactors of desorption were 1.5 decades off, mostly too high, which only just passes, but is no better than guessing one value for all. The 16 free-energy barriers to a first reaction on metals were 26% off, mostly too low, which misses (rev-vdW-DF2 was 26% off, mostly too low, and misses). The 14 free-energy barriers to a layer's decomposition on metals were 51% off, mostly too high, which misses, and is no better than guessing one value for all (rev-vdW-DF2 was 50% off, and misses). The worst was four times too high, in a perfect layer that left its fragments no free site, and 3 more layers gave no value. The 10 chances that a precursor reacts at a collision were 4.2 decades off, too high in 8, which misses, and is no better than guessing one value for all (rev-vdW-DF2 was 4.0 decades off, too high in 8, and misses). About half of those references are our estimates from the dose that saturates a face, whereas the calculation is for its best site. The 12 chances that H₂ or CH₄ reacts at a collision with a metal were 1.6 decades off, too high in 12, which passes (rev-vdW-DF2 was 1.0 decades off, too high in 10, and passes). The 43 full layers' densities were 27% off, which misses. On metals the outcome was right for 42 of 43 molecules that react on heating, and 18 of 27 that leave whole, which misses. Another 5 of its slowest cases hadn't ended. No rate was checked for a precursor of Mo, Ru or Hf, on a native oxide, or for any precursor on a layer. The SiOCH slab may not be in its lowest form. ", "definitions": "Energies are electronic ones, in eV, with no zero-point term. A binding energy, a top and a reaction energy count from the surface and the molecule apart, and are negative where they lie lower. A reaction's top is its highest saddle, or what stands in for one, and its products may lie higher still. Its barrier is that top above the whole molecule's bound state, as it's given. No barrier was searched between that state and the gas or a path's start, so the desorption barrier is taken as the binding's size. A reaction's values are those of the site where its path was followed, and its product may lie lower at another. A table of the fastest reaction's rates takes each method's own fastest at each temperature. A star marks what is bound to the surface, and ·H a molecule or ligand that has taken up a hydrogen.", "rates": {"about": "Rates are by transition-state theory, from each named method's energies on r²SCAN+rVV10's structures, with a value for each temperature. The spread is the range of the methods' logarithms. rev-vdW-DF2 and optB88-vdW are close kin, so their agreement shows little. Gases are ideal, with their translation, rigid rotation, symmetry number and spin. Calculated vibrations are r²SCAN+rVV10's harmonic ones, of the whole molecule and of the surface's light atoms that it engages. A small imaginary one counts as real, and any under 50 cm⁻¹ is raised to that. Estimated vibrations come from a rule of ours, which turns a gas's rigid motions into soft vibrations and is fitted to calculated ones, so their prefactors are only typical ones. On 919 calculated states, most of them outside that fit, it misses the free energy's thermal part by 12% on average (about 13-fold in a rate at 280 °C), and by far more with bulky ligands, so it's shifted to match a like calculated state where there is one. Every site is taken to cover 0.2 nm², to match the calculated one, to ignore its neighbours and to trap each molecule that strikes it while it's empty. Desorption follows from that by detailed balance. “At once” marks a constant over kT/h, about 10¹³ s⁻¹, where this theory fails and no spread is given. A reaction's rate is how fast an unreacted site is converted for good, if that were its only reaction. A product can fall back until its by-product leaves, or until a further step uses it up, which is assumed to take a second. Only the time that a site spends unreacted is counted, so a rate can exceed that step's. A reaction with no barrier, whose product lies below the bound molecule, is taken straight from the gas, with no wait as that molecule, so its rate is an upper limit. An H atom that splits off an arriving molecule on a metal is assumed not to return. The rate includes the wait for a molecule, so it can't exceed the collisions, and methods that all reach that limit may still differ on the barrier. Tunnelling, other conformers and a weakly bound molecule's free gliding are left out, so the spread isn't the whole error. These are single steps on an ideal face, and not rates of growth.", "celsius": [150, 250, 350], "pressures_Pa": {"precursor": 10}}, "surfaces": {"Cu(111)": {"is": "bare Cu(111)", "work_function_eV": {"r²SCAN+rVV10": 4.94}}, "SiOCH": {"is": "methylated amorphous SiO₂ (a model of SiOCH), with 2.8 Si–CH₃ and 1.4 OH per nm²", "note": "This is one patch of 1.5 nm² of one glass, whose sites differ from each other and from other patches'. It has strained small rings, and hollows about 5 Å deep. Its methyls are all on top, where a real low-k film also has them inside, and often pores.", "slab's_band_edges_from_the_vacuum_eV": {"r²SCAN+rVV10": {"highest_filled": -7.73, "lowest_empty": -1.43}, "HSE06-D3(BJ)": {"highest_filled": -8.57, "lowest_empty": -1.24}}}}, "precursor_on_the_clean_surfaces": {"Cu(111)": {"cell": "1.48 nm², 108 atoms before the gas, 3×3 k-points and 510 eV", "whole_molecule": {"held_by": "2 bonds between its N and the face's Cu and 4 bonds between its Ta and the face's Cu", "shortest_distances_Å": {"its N to the face's Cu": 2.03, "its Ta to the face's Cu": 2.85}, "its_most_stretched_bond": "Ta–N, by 12%", "bader_charge_of_the_bound_molecule_e": 0.03, "binding_energy_eV": {"r²SCAN+rVV10": -2.03, "rev-vdW-DF2": -1.4, "optB88-vdW": -1.61, "spread": "0.63 eV (31%)"}, "vibrations": "calculated", "desorption": {"log10_prefactor_per_second_at_250_C": 22.7, "log10_rate_constant_per_second": {"r²SCAN+rVV10": [-0.5, 4.0, 7.0], "rev-vdW-DF2": [6.9, 10.0, 12.0], "optB88-vdW": [4.4, 7.9, 10.3], "spread": [7.4, 6.0, 5.0]}}}, "fastest_reaction_by_r²SCAN+rVV10_at_250_C": {"equation": "Ta(NtBu)(NMe₂)₃ → C₁₀H₂₆N₄Ta* + H*, by C–H scission", "doubts": ["Some of these results are doubtful; see the notes after them."], "sort": "scission of one of its C–H bonds", "lengths_at_its_top_Å": {"C–H, parting": 1.56}, "bader_charge_of_the_gas's_atoms_at_its_end_e": -0.35, "barrier_eV": {"r²SCAN+rVV10": 1.02, "rev-vdW-DF2": 0.96, "optB88-vdW": 1.01, "spread": "0.06 eV (6%)"}, "top_eV": {"r²SCAN+rVV10": -1.01, "rev-vdW-DF2": -0.44, "optB88-vdW": -0.61, "spread": "0.57 eV (56%)"}, "reaction_energy_eV": {"r²SCAN+rVV10": -1.63, "rev-vdW-DF2": -0.84, "optB88-vdW": -0.92, "spread": "0.79 eV (48%)"}, "vibrations": "calculated", "log10_prefactor_per_second_at_250_C": 14.1, "notes_on_the_results": {"doubts": ["By r²SCAN+rVV10 at 250 °C its H could return within a second, so its rate holds only if that H is carried off.", "Its reaction energy is that of a lower form of the product, to which no way was calculated."]}}, "log10_rate_of_the_fastest_reaction_per_site_per_second": {"r²SCAN+rVV10": [3.5, 4.1, 3.8], "rev-vdW-DF2": [1.5, 0.3, -0.5], "optB88-vdW": [3.3, 1.9, 0.8], "spread": [2.0, 3.8, 4.3]}, "other_reactions": [{"equation": "Ta(NtBu)(NMe₂)₃ → Ta(NtBu)(NMe₂)₂* + NMe₂*", "doubts": ["Some of these results are doubtful; see the notes after them."], "r²SCAN+rVV10": {"top_eV": -1.39, "reaction_energy_eV": -1.89}, "notes_on_the_results": {"doubts": ["At 250 °C its product mostly falls back.", "Its reaction energy is that of a lower form of the product, to which no way was calculated."]}}]}, "SiOCH": {"cell": "1.45 nm², 109 atoms before the gas, 1×1 k-points and 540 eV", "whole_molecule": {"held_by": "1 bond between its Ta and the face's O and 1 bond between its N and the face's Si", "shortest_distances_Å": {"its Ta to the face's O": 2.17, "its N to the face's Si": 1.96}, "its_most_stretched_bond": "Ta–N, by 15%", "bader_charge_of_the_bound_molecule_e": 0.03, "binding_energy_eV": {"r²SCAN+rVV10": -1.1, "rev-vdW-DF2": -0.9, "optB88-vdW": -1.28, "HSE06-D3(BJ)": -1.15, "ωB97M-V": -1.24, "spread": "0.38 eV (35%)"}, "vibrations": "calculated", "desorption": {"log10_prefactor_per_second_at_250_C": 22.0, "log10_rate_constant_per_second": {"r²SCAN+rVV10": [10.7, 12.9, "at once"], "rev-vdW-DF2": ["at once", "at once", "at once"], "optB88-vdW": [8.5, 11.1, 12.9], "HSE06-D3(BJ)": [10.1, 12.4, "at once"], "ωB97M-V": [9.0, 11.5, "at once"]}}}, "fastest_reaction_by_r²SCAN+rVV10_at_250_C": {"equation": "O–H* + Ta(NtBu)(NMe₂)₃ → O–Ta(NtBu)(NMe₂)₂* + HNMe₂", "doubts": ["Some of these results are doubtful; see the notes after them."], "sort": "exchange of its NMe₂ with the face's O–H", "reaction_energy_with_the_by_product_in_the_gas_eV": {"r²SCAN+rVV10": -1.44, "rev-vdW-DF2": -1.36, "optB88-vdW": -1.66, "HSE06-D3(BJ)": -1.66, "ωB97M-V": -1.55, "spread": "0.30 eV (21%)"}, "desorption_barrier_of_the_by_product_eV": {"r²SCAN+rVV10": 0.68, "rev-vdW-DF2": 0.57, "optB88-vdW": 0.71, "HSE06-D3(BJ)": 0.55, "ωB97M-V": 0.7, "spread": "0.16 eV (24%)"}, "vibrations": "calculated", "notes_on_the_results": {"doubts": ["No barrier was found on the path to its product, so its rate is an upper limit."]}}, "log10_rate_of_the_fastest_reaction_per_site_per_second": {"r²SCAN+rVV10": [4.1, 4.1, 4.0], "rev-vdW-DF2": [4.1, 4.1, 4.0], "optB88-vdW": [4.1, 4.1, 4.0], "HSE06-D3(BJ)": [4.1, 4.1, 4.0], "ωB97M-V": [4.1, 4.1, 4.0], "spread": [0.0, 0.0, 0.0]}, "other_reactions": [{"equation": "O–H* + Ta(NtBu)(NMe₂)₃ → O–Ta(NHtBu)(NMe₂)₃*", "r²SCAN+rVV10": {"top_eV": -0.8, "reaction_energy_eV": -2.04}, "notes_on_the_results": {"doubts": ["At 250 °C its product mostly falls back."]}}]}}, "comparison": {"about": "These are calculated steps on ideal slabs, and no forecast of whether or where a film grows, even where the methods agree. A rule that we built on such steps called 22 of 50 published cases of selective deposition rightly (44%), where always saying “no selectivity” gets 25. What follows comes from the same states as the rates above. The precursor's uptake is how often an empty site gains it for at least a second. Where the bound molecule stays that long, every collision is assumed to count, less any that a calculated saddle before that state turns back. Otherwise it's the collisions times the chance of its likeliest reaction that leaves its central atom there. It has a range where a product can fall back or carry that atom off, or where the whole molecule, if it ignored its neighbours, would fill most sites but leaves within a second, as the further step that uses that state up takes a second or no time. Where r²SCAN+rVV10 has a by-product leave within that second, its calculated exit is the further step, and gives no range.", "log10_of_the_precursor's_uptake_on_Cu(111)_over_that_on_SiOCH": {"r²SCAN+rVV10": [0.0, 0.0, -0.3], "rev-vdW-DF2": ["-2.6 to -1.0", "-3.8 to -2.5", -4.5], "optB88-vdW": [-0.7, "-2.2 to -0.7", "-3.2 to -2.0"], "spread": [2.6, 3.8, 4.2]}, "at_250_C": "By r²SCAN+rVV10, on Cu(111) the precursor is taken up by reacting (Ta(NtBu)(NMe₂)₃ → C₁₀H₂₆N₄Ta* + H*, by C–H scission), at about 10^4 s⁻¹. On Cu(111) that holds only if the H that it loses doesn't return. On SiOCH the precursor is taken up by reacting (O–H* + Ta(NtBu)(NMe₂)₃ → O–Ta(NtBu)(NMe₂)₂* + HNMe₂), at about 10^4 s⁻¹. On SiOCH DFT didn't search for a barrier on the way to that path's start, so the rate may be too high. Its calculated uptake is within tenfold on the two by r²SCAN+rVV10, but at least tenfold faster on SiOCH by rev-vdW-DF2, but left undecided between the two by optB88-vdW. It's over 1 s⁻¹ on both by all 3 methods."}, "run_times": {"about": "Measured hours of all the calculations that this pair draws on, most of which other records share. A card is a GPU.", "programs": ["dft", "dft", "PET-MAD-S 1.6.0", "dft-python", "simple-dftd3 1.7"], "r²SCAN+rVV10": {"core_hours": 2224.85}, "rev-vdW-DF2": {"core_hours": 74.45}, "optB88-vdW": {"core_hours": 135.85}, "HSE06-D3(BJ)": {"core_hours": 9.88}, "ωB97M-V": {"core_hours": 43.0, "card_hours": 0.01}, "searches, and other runs": {"core_hours": 240.43, "card_hours": 0.08}}}